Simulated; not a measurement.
{"formula": "Sc3MnAl3Sn2", "space_group": "P-62m", "property": "relaxed structure and formation energy", "method": {"name": "r²SCAN", "program": "dft", "known_error": "On magnetic metals in our tests, it missed measured formation enthalpies by 0.08 eV per atom and volumes by 2% on average. Its competing phases and elements may have used any of our builds. Put on one zero, their energies agreed within 0.13 meV per atom in nine of ten, but about one magnetic run in fifty ended in another state."}, "notes": ["A learned potential took the relaxation's first steps, and DFT finished it. No distortion of lower symmetry was looked for, except any that an order of spins or orbitals brings, so the crystal may be unstable against one.", "The values with spin–orbit coupling rest on a further run, with no atom moved and the spins started along c. All the others leave it out.", "The hull is built from a list of measured and predicted phases of these elements, in the same method. Most of those were relaxed by a learned potential and then loosely by DFT, which in a few left the potential's cell as it was.", "In our tests the cohesive energies of 22 transition metals missed by 0.4 eV per atom on average, and a compound carries its elements' errors in proportion.", "The states at the Fermi level are averaged over about 0.1 eV.", "Our list of phases has no other structure of this formula, so none was compared.", "r²SCAN puts grey tin, the reference for Sn, about 0.1 eV per atom too far below white tin, the metal (against the real difference in Mehl et al., arXiv:2010.07168). So a metal's formation energy can be about 0.1 eV too high for each Sn atom, as our fit to measured intermetallics also finds, with a wide scatter. That changes its energy above the hull only where elemental Sn is a competing phase.", "r²SCAN can give a metal moments that are too large, or that the real one lacks, and can choose the wrong order."], "values": {"formation_energy_eV_per_atom": -0.504, "energy_above_hull_meV_per_atom": 59, "cohesive_energy_eV_per_atom": 4.13, "band_gap_eV": 0.0, "states_at_fermi_level_per_eV_per_atom": 0.53, "unenhanced_sommerfeld_coefficient_mJ_per_K2_per_mol_of_atoms": 1.24, "density_g_per_cm3": 4.78, "volume_Å3_per_atom": 19.62, "magnetic_order": "antiferromagnetic", "kind_of_order_is_decided_in_this_method": true, "net_moment_μB_per_formula_unit": 0.0, "formation_energy_with_spin_orbit_eV_per_atom": -0.505, "band_gap_with_spin_orbit_eV": 0.0, "states_at_fermi_level_with_spin_orbit_per_eV_per_atom": 0.52, "dimensions_of_bonding": 3, "is_polar": false, "nearest_neighbours_Å": {"Mn–Al": 2.61, "Al–Sn": 2.79, "Sc–Mn": 2.8}, "neighbours": {"Sc": "1 Mn at 2.80 Å, 4 Sn at 2.98 Å and 6 Al (4 at 3.19 and 2 at 3.34 Å)", "Mn": "6 Al at 2.61 Å and 3 Sc at 2.80 Å", "Al": "2 Mn at 2.61 Å, 2 Al at 2.77 Å, 2 Sn at 2.79 Å and 6 Sc (4 at 3.19 and 2 at 3.34 Å)", "Sn": "3 Al at 2.79 Å and 6 Sc at 2.98 Å"}, "shortest_distances_of_other_pairs_Å": {"Sc–Sc": 3.72}, "lowest_mixture_of_other_formulas": [{"formula": "Sc11Al2Sn8", "space_group": "I4/mmm", "share_of_atoms": 0.333, "formation_energy_eV_per_atom": -0.707, "structure_is_by_analogy": true}, {"formula": "ScAl3", "space_group": "Pm-3m", "share_of_atoms": 0.254, "formation_energy_eV_per_atom": -0.481, "structure_is_from": "the Materials Project"}, {"formula": "MnAl", "space_group": "P4/mmm", "share_of_atoms": 0.222, "formation_energy_eV_per_atom": -0.324, "structure_is_from": "the Materials Project"}, {"formula": "ScSn", "space_group": "I4_1/amd", "share_of_atoms": 0.191, "formation_energy_eV_per_atom": -0.695, "structure_is_by_analogy": true}], "energy_above_that_mixture_meV_per_atom": 59}, "structure": {"cell": {"a": 7.024, "c": 4.132}, "sites": [["Sc", "3f", 0.3987, 0, 0], ["Mn", "1a", 0, 0, 0], ["Al", "3g", 0.7725, 0, 0.5], ["Sn", "2d", "1/3", "2/3", 0.5]], "relaxed_in": "r²SCAN", "before_relaxation": {"source": "a calculated one from the Alexandria database", "space_group": "P-62m", "cell": {"a": 7.011, "c": 4.134}, "sites": [["Sc", "3f", 0.3919, 0, 0], ["Mn", "1a", 0, 0, 0], ["Al", "3g", 0.7751, 0, 0.5], ["Sn", "2d", "1/3", "2/3", 0.5]]}}, "notes_on_the_results": {"notes": ["The formation energy is relative to hcp Sc (ferromagnetic in r²SCAN, unlike the real metal; the moments lower that metal by about 40 meV per Sc atom), antiferromagnetic δ-Mn (lower in r²SCAN than its usual form), fcc Al and grey Sn."]}, "run_times": {"relaxation_and_ground_state": ["The learned potential PET-OMat, first guess at the structure, which DFT may not use (9 atoms): 6 s on 4 vCPUs (AMD EPYC).", "r²SCAN single point, 3 runs (9 atoms, spin-polarised): from 24 s (96 k-points) to 1.7 min (588 k-points) on 4 vCPUs (AMD EPYC), summing to 3.3 min.", "r²SCAN relaxation (9 atoms, 243 k-points, spin-polarised, 5 steps): 53 s on 16 vCPUs (AMD EPYC).", "r²SCAN single point, 3 runs (9 atoms, light settings): from 13 s (360 k-points) to 34 s (324 k-points, spin-polarised) on 4 vCPUs (AMD EPYC), summing to 72 s.", "r²SCAN single point, 7 runs (18 atoms, spin-polarised): from 9 s (180 k-points, light settings) to 24 s (162 k-points, light settings) on 16 vCPUs (AMD EPYC), summing to 1.8 min.", "r²SCAN relaxation (18 atoms, 135 k-points, spin-polarised, 5 steps): 16 s on 16 vCPUs (AMD EPYC).", "r²SCAN single point with band energies (18 atoms, 294 k-points, bands at 78 k-points, spin-polarised): 29 s on 16 vCPUs (AMD EPYC).", "r²SCAN single point with density of states (18 atoms, 4×4×4 k-mesh, 8×8×8 k-mesh for the density of states, spin-polarised): 18 s on 16 vCPUs (AMD EPYC).", "r²SCAN+SOC single point with density of states (18 atoms, 4×4×4 k-mesh, 8×8×8 k-mesh for the density of states): 38 s on 16 vCPUs (AMD EPYC).", "Together these used 88 vCPU-minutes."]}}